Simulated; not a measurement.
{"formula": "Fe2Ti3V(PO4)6", "space_group": "P1", "property": "electric field gradients and quadrupole couplings", "method": {"name": "r²SCAN+U (U = 2.5 eV on Fe, 1.4 eV on Ti and 1 eV on V)", "program": "dft", "known_error": "In our tests on 74 crystals, none a known magnet or with a U, 83 quadrupole couplings lay typically 10% from the measured ones, but small ones can be far off, and in four salts with nearly degenerate d orbitals Fe's Mössbauer splittings were mostly 1.6 to 3 times too large."}, "notes": ["The gradients are for atoms at rest. Vzz is the tensor's principal value of largest size. A coupling is the size of eQVzz/h, for the isotope's tabulated quadrupole moment Q (Stone, IAEA, INDC(NDS)-0833, 2021). A site's number counts its element's sites in the structure's order.", "The gradients are those of the magnetic state, whose order, uneven filling of the orbitals or slight distortion can give a site a gradient or an asymmetry that the structure's symmetry forbids. Where it makes a site's atoms differ, the largest is given. An NQR line leaves out the hyperfine field of that order, which would split it.", "The remaining notes are on the crystal's structure and ground state.", "In our tests on oxides, the gap in r²SCAN with a U missed measured ones by 0.5 eV on average, and was about as often too wide as too narrow.", "r²SCAN+U can choose the wrong magnetic order, or give one to a crystal that really has none.", "With a U, an order of the d orbitals can distort a crystal far more than it really does."], "caution": "Some of these results are doubtful; see the notes after them.", "structure": {"cell": {"a": 8.43, "b": 8.528, "c": 8.538, "alpha": 60.52, "beta": 60.88, "gamma": 60.9}, "sites": [["Fe", "1a", 0, 0, 0], ["Fe", "1a", 0.4985, 0.4993, 0.4973], ["Ti", "1a", 0.1442, 0.1462, 0.1465], ["Ti", "1a", 0.3581, 0.3591, 0.3567], ["Ti", "1a", 0.855, 0.8543, 0.8535], ["V", "1a", 0.6404, 0.6393, 0.6402], ["P", "1a", 0.0402, 0.4567, 0.7516], ["P", "1a", 0.2509, 0.9562, 0.5461], ["P", "1a", 0.4523, 0.7536, 0.037], ["P", "1a", 0.5479, 0.2503, 0.9571], ["P", "1a", 0.7513, 0.0385, 0.4547], ["P", "1a", 0.9531, 0.5451, 0.2501], ["O", "1a", 0.0078, 0.3838, 0.1806], ["O", "1a", 0.0595, 0.2628, 0.9148], ["O", "1a", 0.088, 0.9339, 0.7407], ["O", "1a", 0.108, 0.5116, 0.3146], ["O", "1a", 0.1809, 0.0089, 0.3843], ["O", "1a", 0.2363, 0.4496, 0.593], ["O", "1a", 0.2549, 0.9155, 0.0603], ["O", "1a", 0.3128, 0.112, 0.5121], ["O", "1a", 0.3859, 0.1795, 0.0088], ["O", "1a", 0.4092, 0.762, 0.5538], ["O", "1a", 0.4464, 0.594, 0.2306], ["O", "1a", 0.4869, 0.6955, 0.8805], ["O", "1a", 0.5138, 0.3115, 0.112], ["O", "1a", 0.554, 0.4096, 0.7632], ["O", "1a", 0.5927, 0.2323, 0.4464], ["O", "1a", 0.6128, 0.8257, 0.9875], ["O", "1a", 0.6926, 0.8806, 0.4883], ["O", "1a", 0.7447, 0.0881, 0.9361], ["O", "1a", 0.7569, 0.5508, 0.4071], ["O", "1a", 0.8224, 0.9881, 0.6149], ["O", "1a", 0.8843, 0.4921, 0.6873], ["O", "1a", 0.9136, 0.0628, 0.2596], ["O", "1a", 0.9348, 0.7389, 0.0863], ["O", "1a", 0.9892, 0.6165, 0.8212]], "relaxed_in": "r²SCAN+U (U = 2.5 eV on Fe, 1.4 eV on Ti and 1 eV on V)", "starting_structure": "a calculated one from the Materials Project"}, "values": {"sites": {"Fe1": {"Vzz_1e21_V_per_m2": 21.3, "asymmetry": 0.26}, "Fe2": {"Vzz_1e21_V_per_m2": 18.2, "asymmetry": 0.17}, "Ti1": {"Vzz_1e21_V_per_m2": -0.79, "asymmetry": 0.91, "isotope": "49Ti", "quadrupole_coupling_size_MHz": 4.72, "highest_NQR_line_MHz": 0.921}, "Ti2": {"Vzz_1e21_V_per_m2": -8.11, "asymmetry": 0.03, "isotope": "49Ti", "quadrupole_coupling_size_MHz": 48.4, "highest_NQR_line_MHz": 10.4}, "Ti3": {"Vzz_1e21_V_per_m2": 1.31, "asymmetry": 0.49, "isotope": "49Ti", "quadrupole_coupling_size_MHz": 7.84, "highest_NQR_line_MHz": 1.64}, "V": {"Vzz_1e21_V_per_m2": 6.85, "asymmetry": 0.85, "Vzz_axis": "at 50° to its shortest bond (to O)", "isotope": "51V", "quadrupole_coupling_size_MHz": 8.61, "highest_NQR_line_MHz": 1.7}, "P1": {"Vzz_1e21_V_per_m2": -1.93, "asymmetry": 0.67}, "P2": {"Vzz_1e21_V_per_m2": -2.2, "asymmetry": 0.52}, "P3": {"Vzz_1e21_V_per_m2": -2.53, "asymmetry": 0.41}, "P4": {"Vzz_1e21_V_per_m2": -2.13, "asymmetry": 0.36}, "P5": {"Vzz_1e21_V_per_m2": -2.28, "asymmetry": 0.51}, "P6": {"Vzz_1e21_V_per_m2": -2.01, "asymmetry": 0.61}, "O1": {"Vzz_1e21_V_per_m2": 9.77, "asymmetry": 0.05, "isotope": "17O", "quadrupole_coupling_size_MHz": 6.05, "highest_NQR_line_MHz": 1.81}, "O2": {"Vzz_1e21_V_per_m2": 9.47, "asymmetry": 0.62, "isotope": "17O", "quadrupole_coupling_size_MHz": 5.86, "highest_NQR_line_MHz": 1.65}, "O3": {"Vzz_1e21_V_per_m2": 9.48, "asymmetry": 0.6, "isotope": "17O", "quadrupole_coupling_size_MHz": 5.87, "highest_NQR_line_MHz": 1.66}, "O4": {"Vzz_1e21_V_per_m2": 9.39, "asymmetry": 0.03, "isotope": "17O", "quadrupole_coupling_size_MHz": 5.81, "highest_NQR_line_MHz": 1.74}, "O5": {"Vzz_1e21_V_per_m2": 9.71, "asymmetry": 0.06, "isotope": "17O", "quadrupole_coupling_size_MHz": 6.01, "highest_NQR_line_MHz": 1.8}, "O6": {"Vzz_1e21_V_per_m2": 9.73, "asymmetry": 0.49, "isotope": "17O", "quadrupole_coupling_size_MHz": 6.02, "highest_NQR_line_MHz": 1.73}, "O7": {"Vzz_1e21_V_per_m2": 9.43, "asymmetry": 0.72, "isotope": "17O", "quadrupole_coupling_size_MHz": 5.84, "highest_NQR_line_MHz": 1.62}, "O8": {"Vzz_1e21_V_per_m2": 9.36, "asymmetry": 0.03, "isotope": "17O", "quadrupole_coupling_size_MHz": 5.8, "highest_NQR_line_MHz": 1.74}, "O9": {"Vzz_1e21_V_per_m2": 9.7, "asymmetry": 0.03, "isotope": "17O", "quadrupole_coupling_size_MHz": 6.0, "highest_NQR_line_MHz": 1.8}, "O10": {"Vzz_1e21_V_per_m2": 9.49, "asymmetry": 0.56, "isotope": "17O", "quadrupole_coupling_size_MHz": 5.87, "highest_NQR_line_MHz": 1.67}, "O11": {"Vzz_1e21_V_per_m2": 9.59, "asymmetry": 0.47, "isotope": "17O", "quadrupole_coupling_size_MHz": 5.94, "highest_NQR_line_MHz": 1.71}, "O12": {"Vzz_1e21_V_per_m2": 9.95, "asymmetry": 0.23, "isotope": "17O", "quadrupole_coupling_size_MHz": 6.16, "highest_NQR_line_MHz": 1.83}, "O13": {"Vzz_1e21_V_per_m2": 9.39, "asymmetry": 0.05, "isotope": "17O", "quadrupole_coupling_size_MHz": 5.81, "highest_NQR_line_MHz": 1.74}, "O14": {"Vzz_1e21_V_per_m2": 9.48, "asymmetry": 0.52, "isotope": "17O", "quadrupole_coupling_size_MHz": 5.87, "highest_NQR_line_MHz": 1.68}, "O15": {"Vzz_1e21_V_per_m2": 9.61, "asymmetry": 0.47, "isotope": "17O", "quadrupole_coupling_size_MHz": 5.95, "highest_NQR_line_MHz": 1.72}, "O16": {"Vzz_1e21_V_per_m2": 9.56, "asymmetry": 0.02, "isotope": "17O", "quadrupole_coupling_size_MHz": 5.92, "highest_NQR_line_MHz": 1.78}, "O17": {"Vzz_1e21_V_per_m2": 9.87, "asymmetry": 0.06, "isotope": "17O", "quadrupole_coupling_size_MHz": 6.11, "highest_NQR_line_MHz": 1.83}, "O18": {"Vzz_1e21_V_per_m2": 9.51, "asymmetry": 0.68, "isotope": "17O", "quadrupole_coupling_size_MHz": 5.89, "highest_NQR_line_MHz": 1.64}, "O19": {"Vzz_1e21_V_per_m2": 9.78, "asymmetry": 0.63, "isotope": "17O", "quadrupole_coupling_size_MHz": 6.05, "highest_NQR_line_MHz": 1.7}, "O20": {"Vzz_1e21_V_per_m2": 9.6, "asymmetry": 0.06, "isotope": "17O", "quadrupole_coupling_size_MHz": 5.94, "highest_NQR_line_MHz": 1.78}, "O21": {"Vzz_1e21_V_per_m2": 9.75, "asymmetry": 0.09, "isotope": "17O", "quadrupole_coupling_size_MHz": 6.04, "highest_NQR_line_MHz": 1.81}, "O22": {"Vzz_1e21_V_per_m2": 9.43, "asymmetry": 0.63, "isotope": "17O", "quadrupole_coupling_size_MHz": 5.83, "highest_NQR_line_MHz": 1.64}, "O23": {"Vzz_1e21_V_per_m2": 9.52, "asymmetry": 0.6, "isotope": "17O", "quadrupole_coupling_size_MHz": 5.89, "highest_NQR_line_MHz": 1.66}, "O24": {"Vzz_1e21_V_per_m2": 9.72, "asymmetry": 0.06, "isotope": "17O", "quadrupole_coupling_size_MHz": 6.02, "highest_NQR_line_MHz": 1.8}}}, "ground_state": {"method": "r²SCAN+U", "program": "dft", "energy_above_hull_meV_per_atom": 6, "magnetic_order": "ferrimagnetic", "kind_of_order_is_decided_in_this_method": false}, "notes_on_the_results": {"notes": ["By Löwdin's projections, V's d orbitals hold 3.16 electrons, and dxy + dx²−y² − (dxz + dyz)/2 − dz² is +0.47, with z along the axis of Vzz. These counts move charge from anions to cations, so they compare only between sites with like neighbours, and to about 0.03 electron. A positive imbalance makes Vzz more positive, but uneven p orbitals, which aren't counted, often outweigh it.", "Where the asymmetry is near 1, Vzz's sign and axis say little.", "The remaining notes are on the crystal's structure and ground state.", "The crystal's relaxation began in space group R3 with 36 atoms in the primitive cell, and didn't keep that symmetry.", "The magnetic order is undecided, since the lowest states are too close to rank with confidence.", "The electrons with a U may settle in several states, and this is the lowest that a search found in this cell."]}, "run_times": {"this_property": ["r²SCAN+U single point with electric field gradients (36 atoms, 144 k-points, spin-polarised): 4.9 min on 16 vCPUs (AMD EPYC).", "r²SCAN+U single point (36 atoms, 144 k-points, spin-polarised): 5.3 min on 16 vCPUs (AMD EPYC).", "Together these used 2.7 vCPU-hours."]}}